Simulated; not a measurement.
{"series": "Al(iPr-amd)I* → Al(iPr-amd)* + I* (iPr-amd is N,N'-diisopropylacetamidinate, C8H17N2), on the clean faces of conductors", "what_changes": "the face", "about": "These values are gathered from the members' own records, and the series may have further members that aren't given here. A pair of members is compared in the methods that have both. The methods disagree on it if two put it in opposite orders, each by more than any stated margin, and it's otherwise too close to tell if one is within that margin. Signs are counted likewise. A percentage is null where the mean size is within the margin. Agreement between methods doesn't show that they're right.", "quantities": [{"quantity": "the reaction's energy, in eV", "methods_and_checks": ["Plane-wave PAW DFT. rev-vdW-DF2 made the structures and vibrations, from starts that learned potentials proposed, and r²SCAN+rVV10, optB88-vdW and RPBE are single points on those structures. optB88-vdW is close kin to rev-vdW-DF2, so their agreement shows little, and RPBE has no dispersion, so it binds large fragments too weakly. A star marks what is adsorbed. Each fragment is alone in its cell on a clean face, where a film that grows is crowded and rough. Energies are electronic, with no zero-point energy unless they say so. Against 9 binding energies of H, O and small molecules on Ru, Rh and Ir, derived from measurements, the mean absolute error was 0.33 eV (29% of the mean size) in rev-vdW-DF2, 0.49 (43%) in r²SCAN+rVV10, 0.33 (29%) in optB88-vdW and 0.29 (25%) in RPBE. In rev-vdW-DF2, all of them were too strong. RPBE's error is mostly that of NH₃ and two alkanes, which it binds too weakly or not at all. In rev-vdW-DF2, 7 differences between them of over 0.2 eV (0.61 on average) were 25% off, and 100% had the right sign. So rev-vdW-DF2 missed our pass mark (0.2 eV and 25%, with differences under 50% off and 85% right in sign). Trends between faces are barely tested. No measured case had a halogen, a precursor or a large ligand, or was on Mo or a compound. In all 26 whole reactions that were checked against tabulated enthalpies (of metal halides, carbonyls and RuO₄), all four methods put the way from the gaseous precursor to the film too far uphill, by a mean 1.6 to 1.9 eV a molecule (47% to 57% of the mean size). Their spread doesn't show this error, and how it's shared among the steps is unknown."], "members": [{"member": "CoAl(110)", "rev-vdW-DF2": -0.02, "r²SCAN+rVV10": -0.05, "optB88-vdW": 0.0, "RPBE": -0.02}, {"member": "NiAl(100)", "rev-vdW-DF2": -0.23, "r²SCAN+rVV10": -0.23, "optB88-vdW": -0.13, "RPBE": -0.12}, {"member": "NiAl(110)", "note": "Al(iPr-amd)I* is 0.14 eV higher in rev-vdW-DF2 in the lowest pose found with no bond past the usual limit.", "rev-vdW-DF2": -0.07, "r²SCAN+rVV10": -0.1, "optB88-vdW": -0.05, "RPBE": -0.2}, {"member": "Ni₂Al₃(10-11)", "rev-vdW-DF2": -0.02, "r²SCAN+rVV10": 0.07, "optB88-vdW": 0.02, "RPBE": -0.07}, {"member": "η₂-CuAl(001)", "rev-vdW-DF2": 0.51, "r²SCAN+rVV10": 0.68, "optB88-vdW": 0.57, "RPBE": 0.04}, {"member": "θ-CuAl₂(001)", "rev-vdW-DF2": 0.2, "r²SCAN+rVV10": -0.06, "optB88-vdW": 0.37, "RPBE": 0.25}, {"member": "θ-CuAl₂(101)", "rev-vdW-DF2": 0.06, "r²SCAN+rVV10": 0.14, "optB88-vdW": 0.14, "RPBE": -0.45}], "agreement": {"margin": 0.05, "all methods but RPBE": {"on_each_member's_sign": {"agree": 3, "disagree": 1, "too_close_to_tell": 3}, "on_each_pair's_order": {"agree": 14, "disagree": 2, "too_close_to_tell": 5}}, "all methods": {"on_each_member's_sign": {"agree": 1, "disagree": 3, "too_close_to_tell": 3}, "on_each_pair's_order": {"agree": 7, "disagree": 8, "too_close_to_tell": 6}}, "r²SCAN+rVV10 against rev-vdW-DF2": {"on_each_member's_sign": {"agree": 4, "disagree": 1, "too_close_to_tell": 2}, "on_each_pair's_order": {"agree": 14, "disagree": 2, "too_close_to_tell": 5}, "mean_difference": 0.00286, "mean_absolute_difference_as_percent_of_the_mean_size": 59.5, "mean_absolute_difference_in_changes_between_members_as_percent_of_their_mean_size": 57.7}, "optB88-vdW against rev-vdW-DF2": {"on_each_member's_sign": {"agree": 4, "disagree": 0, "too_close_to_tell": 3}, "on_each_pair's_order": {"agree": 18, "disagree": 0, "too_close_to_tell": 3}, "mean_difference": 0.07, "mean_absolute_difference_as_percent_of_the_mean_size": 44.1, "mean_absolute_difference_in_changes_between_members_as_percent_of_their_mean_size": 22.9}, "RPBE against rev-vdW-DF2": {"on_each_member's_sign": {"agree": 3, "disagree": 1, "too_close_to_tell": 3}, "on_each_pair's_order": {"agree": 11, "disagree": 6, "too_close_to_tell": 4}, "mean_difference": -0.143, "mean_absolute_difference_as_percent_of_the_mean_size": 118.9, "mean_absolute_difference_in_changes_between_members_as_percent_of_their_mean_size": 106.7}}}, {"quantity": "the barrier, as the rise from the reactants to the highest of them, the top and the products, in eV", "methods_and_checks": ["Plane-wave PAW DFT. rev-vdW-DF2 made the structures and vibrations, from starts that learned potentials proposed, and r²SCAN+rVV10, optB88-vdW and RPBE are single points on those structures. optB88-vdW is close kin to rev-vdW-DF2, so their agreement shows little, and RPBE has no dispersion, so it binds large fragments too weakly. A star marks what is adsorbed. Each fragment is alone in its cell on a clean face, where a film that grows is crowded and rough. Energies are electronic, with no zero-point energy unless they say so. Against 15 barriers of small molecules on Ru, Rh, Ir and NiAl, derived from measurements (three are those of functionals that match molecular beams, one of them RPBE), the mean absolute error was 0.41 eV (46% of the mean size) in rev-vdW-DF2, 0.50 (55%) in r²SCAN+rVV10, 0.35 (39%) in optB88-vdW and 0.16 (18%) in RPBE. On average rev-vdW-DF2 put the 7 from the gas 0.56 eV (77%) too low, the 5 splittings on the surface 0.29 eV (31%) too low and the 3 recombinations 0.28 eV (22%) too high. In rev-vdW-DF2, 29 differences between them of over 0.2 eV (0.87 on average) were 58% off, and 86% had the right sign. So rev-vdW-DF2 missed our pass mark (0.2 eV and 25%, with differences under 50% off and 85% right in sign). RPBE met it. Trends between faces are barely tested. No measured case had a halogen, a precursor or a large ligand, or was on Mo or a silicide. In all 26 whole reactions that were checked against tabulated enthalpies (of metal halides, carbonyls and RuO₄), all four methods put the way from the gaseous precursor to the film too far uphill, by a mean 1.6 to 1.9 eV a molecule (47% to 57% of the mean size). Their spread doesn't show this error, and how it's shared among the steps is unknown."], "members": [{"member": "CoAl(110)", "note": "The Al–I distance is already 3.41 Å in the minimum before this saddle, as such a bond is stretched in the reactant too. ", "r²SCAN+rVV10": 0.5, "optB88-vdW": 0.36, "RPBE": 0.49}, {"member": "NiAl(100)", "note": "On the lowest proposed path DFT found no saddle, and its start relaxed straight to the products. ", "r²SCAN+rVV10": 0.44, "optB88-vdW": 0.37, "RPBE": 0.38}, {"member": "NiAl(110)", "note": "The Al–I distance is already 3.41 Å in the minimum before this saddle, as such a bond is stretched in the reactant too. Al(iPr-amd)I* is 0.14 eV higher in rev-vdW-DF2 in the lowest pose found with no bond past the usual limit.", "rev-vdW-DF2": 0.18, "r²SCAN+rVV10": 0.22, "optB88-vdW": 0.13, "RPBE": 0.22}, {"member": "Ni₂Al₃(10-11)", "rev-vdW-DF2": 0.49, "r²SCAN+rVV10": 0.59, "optB88-vdW": 0.52, "RPBE": 0.0}, {"member": "η₂-CuAl(001)", "rev-vdW-DF2": 0.51, "r²SCAN+rVV10": 0.68, "optB88-vdW": 0.57, "RPBE": 0.51}, {"member": "θ-CuAl₂(001)", "r²SCAN+rVV10": 0.26, "optB88-vdW": 0.44, "RPBE": 0.46}, {"member": "θ-CuAl₂(101)", "rev-vdW-DF2": 0.08, "r²SCAN+rVV10": 0.14, "optB88-vdW": 0.14, "RPBE": 0.0}]}]}